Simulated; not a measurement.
{"formula": "Na3Sr3Bi2P", "space_group": "P-62m", "property": "Bader charges", "method": {"name": "r²SCAN+rVV10, with Bader's analysis of the density", "program": "our DFT code", "known_error": "In our tests on over 100 crystals, our DFT code's and VASP's mean charges of an element differed by 0.01 e in the median, and by about 0.3 e at most, in perchlorates, where our DFT code's match a calculation with all the electrons."}, "notes": ["A Bader charge is not an oxidation state: in a salt it's usually smaller, and in an alloy it also counts how the atoms share the space.", "Our own script averages the atoms' charges, and gives any maximum of the density on a bond between two like atoms of a non-metal or metalloid to those atoms.", "The values leave out spin–orbit coupling.", "The remaining notes are on the crystal's structure and ground state.", "Without spin–orbit coupling, the gap in r²SCAN+rVV10 of a compound of Pb, Bi or Po can be far wider than the real one, as it is in PbTe and Bi₂Te₃.", "With spin–orbit coupling a gap in r²SCAN+rVV10 is usually too narrow, so it needn't be nearer the real one than the gap without."], "values": {"mean_charges_e": {"Na": 0.77, "Sr": 1.36, "Bi": -2.1, "P": -2.2}, "mean_basin_volumes_Å3": {"Na": 10.6, "Sr": 22.9, "Bi": 60.8, "P": 52.2}}, "structure": {"cell": {"a": 8.138, "c": 4.786}, "sites": [["Na", "3f", 0.2291, 0, 0], ["Sr", "3g", 0.6077, 0, 0.5], ["Bi", "2c", "1/3", "2/3", 0], ["P", "1b", 0, 0, 0.5]], "relaxed_in": "r²SCAN+rVV10", "starting_structure": "a calculated one, made by putting other elements into a structure from the Materials Project or the Crystallography Open Database and relaxing it with the learned potential PET-OMat"}, "ground_state": {"method": "r²SCAN+rVV10", "program": "our DFT code", "energy_above_hull_meV_per_atom": 25, "magnetic_order": "none"}, "run_times": {"this_property": ["Our DFT code, r²SCAN+rVV10 single point with Bader charges (9 atoms, 200 k-points): 33 s on 4 vCPUs (Intel Xeon)."]}}